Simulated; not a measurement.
{"formula": "Ba6As2ON", "space_group": "P2_1/c", "property": "electric field gradients and quadrupole couplings", "method": {"name": "r²SCAN+rVV10", "program": "dft", "known_error": "In our tests on 74 crystals, 83 quadrupole couplings of various elements lay typically 10% from the measured ones, and within 25% four times in five, though small ones can be far off."}, "notes": ["The gradients are for atoms at rest. Vzz is the tensor's principal value of largest size. A coupling is the size of eQVzz/h, for the isotope's tabulated quadrupole moment Q (Stone, IAEA, INDC(NDS)-0833, 2021). A site's number counts its element's sites in the structure's order.", "At Ba1, Ba2, Ba3, O and N, a coarser mesh of k-points may change the gradient by up to a quarter, or by 0.04 × 10²¹ V/m² where it is small."], "structure": {"cell": {"a": 7.488, "b": 7.564, "c": 13.017, "beta": 125.18}, "sites": [["Ba", "4e", 0.1824, 0.0131, 0.2511], ["Ba", "4e", 0.2477, 0.7082, 0.037], ["Ba", "4e", 0.3275, 0.2103, 0.0349], ["As", "4e", 0.2603, 0.0395, 0.75], ["O", "2a", 0, 0, 0], ["N", "2d", 0.5, 0, 0.5]], "relaxed_in": "r²SCAN+rVV10", "starting_structure": "a calculated one from the Alexandria database"}, "values": {"sites": {"Ba1": {"Vzz_1e21_V_per_m2": -21.8, "asymmetry": 0.27, "isotope": "137Ba", "quadrupole_coupling_size_MHz": 125, "highest_NQR_line_MHz": 63.1}, "Ba2": {"Vzz_1e21_V_per_m2": -19.6, "asymmetry": 0.19, "isotope": "137Ba", "quadrupole_coupling_size_MHz": 112, "highest_NQR_line_MHz": 56.4}, "Ba3": {"Vzz_1e21_V_per_m2": -20.5, "asymmetry": 0.2, "isotope": "137Ba", "quadrupole_coupling_size_MHz": 117, "highest_NQR_line_MHz": 58.8}, "As": {"Vzz_1e21_V_per_m2": 3.09, "asymmetry": 0.7, "Vzz_axis": "at 85° to its shortest bond (to Ba)", "isotope": "75As", "quadrupole_coupling_size_MHz": 23.2, "highest_NQR_line_MHz": 12.5}, "O": {"Vzz_1e21_V_per_m2": 0.35, "asymmetry": 0.47, "isotope": "17O", "quadrupole_coupling_size_MHz": 0.215, "highest_NQR_line_MHz": 0.062}, "N": {"Vzz_1e21_V_per_m2": 0.31, "asymmetry": 0.41, "isotope": "14N", "quadrupole_coupling_size_MHz": 0.151, "highest_NQR_line_MHz": 0.129}}}, "ground_state": {"method": "r²SCAN+rVV10", "program": "dft", "energy_above_hull_meV_per_atom": 44, "magnetic_order": "none"}, "notes_on_the_results": {"notes": ["By Löwdin's projections, As's p orbital along the axis of Vzz holds 1.30 electrons, and the two across it 1.31 each on average. These counts move charge from anions to cations, so they compare only between sites with like neighbours, and to about 0.03 electron. In our tests an imbalance of under 0.2 electron followed the gradient poorly."]}, "run_times": {"this_property": ["r²SCAN+rVV10 single point with electric field gradients, 2 runs (20 atoms): 29 s (150 k-points) and 55 s (300 k-points) on 16 vCPUs (Intel Xeon).", "r²SCAN+rVV10 single point (20 atoms, 150 k-points): 56 s on 16 vCPUs (Intel Xeon).", "Together these used 37 vCPU-minutes."]}}